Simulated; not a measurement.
{"material": "NbNi₃ on AlGaSb₂(001)", "family": "metallic compounds on III–V and II–VI semiconductors", "design": {"semiconductor": "AlGaSb2", "face": "(001)", "contact": "NbNi3"}, "name": "NbNi₃ on AlGaSb₂(001)", "semiconductor": "AlGaSb2", "semiconductor_face": "(001)", "contact": "NbNi3", "contact_structure": "relaxed from COD 1522733", "contact_space_group": "Pmmn", "spin": "none, so any magnetic order is left out", "terminating_element": null, "segregated_element": null, "method": "Periodic cells of alternating semiconductor and contact, each with two interfaces and its own orientation of the contact, which takes the strain. The learned potential PET-MAD chose each cell's endings and arrangement. Our DFT code then relaxed all but the semiconductor's middle in r²SCAN (PAW, 480 eV). A barrier joins r²SCAN's Fermi level to the bulk's HSE06 band edges through the electrostatic potential in that middle, with spin–orbit coupling in the valence edge. It and the interface energy are means of the cell's two interfaces. The interface energy is against the bulk semiconductor and the strained contact, whose strain energy is the learned potential's, at the chemical potentials given, which are in the middle of any range that is left free, and against the pure element for any added atoms. That with no reservoir has each cell at the potentials that favour it least, of those that the two crystals allow with the difference between the two mixed elements held as given. A relaxation has settled once its forces are under 0.12 eV/Å and the next step promises under 0.03 eV, or once they are under 0.35 eV/Å and two steps have gained under 0.03 eV.", "check_against_measurements": {"summary": "This method failed its comparison with measurements on such contacts. Against 47 published barriers of cleanly laid contacts on III–V crystals, nearly all pure metals and two on an antimony-covered face, it was 0.30 eV off (root mean square), and 0.19 eV too low on average. The difference between two contacts on one crystal was 0.22 eV off, which is worse than the 0.17 eV of predicting none, though the difference between two semiconductors under one metal did beat that. These compounds, the ordered alloys and interface energies are unchecked. So these values are this method's, and aren't known to be a real contact's.", "properties": {}}, "notes": ["every interface is clean and at 0 K; the search lets the outer 3 to 4 Å of each crystal mix, which for a reactive metal can take up most or all of the contact, as that may be only 11 Å thick", "the search is short and can miss the lowest arrangement, and the barriers have no image lowering or band bending", "the k-mesh is shifted to leave out the zone's centre, so states at a band's very edge aren't sampled; a negative barrier means that the Fermi level lies in the band, and its size is rough", "VASP supplied the band edges' small steps from the k-mesh to the true extrema, and the spin–orbit shift", "the two mixed elements' chemical potentials differ as the energies of formation of AlSb and GaSb do, or as nearly as the contact allows", "AlGaSb₂ is an ordered crystal, which stands for the alloy with equal parts", "a parent compound's calculated gap is 0.2 to 0.4 eV too narrow, so this crystal's is probably narrower than the real alloy's"], "caution": "Some of these results are doubtful; see the notes after them.", "electron_barrier_eV": 0.56, "hole_barrier_eV": 0.29, "hse06_band_gap_eV": 0.85, "interface_energy_J_per_m2": 0.6, "interface_energy_with_no_reservoir_J_per_m2": 0.88, "values_are": "means over the cells", "cells_without_a_result": 0, "barrier_standard_error_eV": 0.1, "barrier_standard_error_is": "from the 0.14 eV by which such a contact's cells usually scatter", "chemical_potentials_against_the_elements_eV": {"Al": -0.3, "Ga": -0.23, "Sb": -0.23, "Nb": -0.56, "Ni": -0.19}, "cells": [{"contact_face": "(010)", "contact_strains_percent": [3.4, -3.4], "area_angstrom2": 38.0, "formula": "Al9Ga8Nb12Ni42Sb18", "electron_barrier_eV": 0.53, "hole_barrier_eV": 0.31, "interface_energy_J_per_m2": 0.47, "rough_electron_barriers_at_the_semiconductors_upper_and_lower_faces_from_the_field_in_its_middle_eV": [0.37, 0.7], "k_mesh": [4, 4, 1], "largest_force_eV_per_angstrom": 0.046, "relaxation_settled": true, "thickest_mixed_layer_angstrom": 1.3, "contact_atoms": 54, "contact_atoms_over_3.6_angstrom_from_the_semiconductors": 36, "structure_from_the_learned_potential": {"lattice_angstrom": [[4.358, 4.358, 0.0], [-4.358, 4.358, 0.0], [0.011, -0.061, 41.966]], "species": ["Ni", "Ni", "Ni", "Ni", "Nb", "Nb", "Ni", "Ni", "Ni", "Ni", "Ni", "Ni", "Al", "Al", "Sb", "Sb", "Ni", "Ni", "Sb", "Sb", "Ga", "Ga", "Sb", "Sb", "Al", "Al", "Sb", "Sb", "Ga", "Ga", "Sb", "Sb", "Al", "Al", "Sb", "Sb", "Ga", "Ga", "Sb", "Sb", "Al", "Al", "Sb", "Sb", "Ga", "Sb", "Sb", "Al", "Ga", "Ni", "Ni", "Ni", "Ni", "Ni", "Ni", "Nb", "Nb", "Ni", "Ni", "Ni", "Ni", "Ni", "Ni", "Nb", "Nb", "Ni", "Ni", "Ni", "Ni", "Ni", "Ni", "Nb", "Nb", "Ni", "Ni", "Ni", "Ni", "Ni", "Ni", "Nb", "Nb", "Ni", "Ni", "Ni", "Ni", "Ni", "Ni", "Nb", "Nb"], "cartesian_positions_angstrom": [[-0.002, 8.298, -15.932], [-0.002, 3.94, -15.931], [-2.182, 2.496, -15.891], [2.176, 2.496, -15.891], [-0.006, 6.108, -14.744], [-0.006, 1.75, -14.743], [-2.181, 4.591, -14.597], [2.178, 4.591, -14.597], [-2.183, 2.391, -13.361], [2.174, 2.391, -13.361], [-0.0, 3.99, -13.334], [-0.001, 8.348, -13.335], [0.0, 6.319, -11.964], [0.0, 1.962, -11.964], [-2.178, 4.337, -11.817], [2.18, 4.337, -11.816], [2.182, 6.487, -10.657], [-2.177, 6.487, -10.656], [0.003, 2.202, -9.215], [0.003, 6.561, -9.215], [-0.001, 0.031, -7.688], [-0.001, 4.389, -7.688], [2.179, 4.358, -6.152], [-2.179, 4.358, -6.152], [2.179, 2.179, -4.608], [2.179, 6.537, -4.608], [0.0, 6.537, -3.064], [0.0, 2.179, -3.064], [0.0, 0.0, -1.532], [0.0, 4.358, -1.532], [2.179, 4.358, 0.0], [-2.179, 4.358, 0.0], [2.179, 2.179, 1.544], [2.179, 6.537, 1.544], [0.0, 6.537, 3.088], [0.0, 2.179, 3.088], [0.0, 0.0, 4.62], [0.0, 4.358, 4.62], [2.179, 4.358, 6.152], [-2.179, 4.358, 6.152], [2.156, 2.176, 7.702], [2.195, 6.534, 7.701], [-0.004, 2.605, 9.233], [-0.003, 6.312, 9.244], [0.003, 0.1, 9.902], [-2.174, 4.412, 11.698], [2.179, 4.415, 11.7], [0.002, 6.208, 12.115], [0.004, 1.906, 12.191], [-2.19, 2.408, 13.238], [2.194, 2.409, 13.239], [-0.0, 8.311, 13.281], [-0.001, 3.984, 13.308], [0.001, 6.152, 14.564], [0.001, 1.786, 14.595], [-2.181, 4.631, 14.637], [2.175, 4.631, 14.637], [-0.0, 3.892, 15.844], [0.0, 8.247, 15.844], [-2.18, 2.451, 15.849], [2.183, 2.451, 15.85], [-2.178, 4.564, 17.14], [2.181, 4.564, 17.14], [-0.001, 1.675, 17.125], [-0.001, 6.033, 17.119], [-2.178, 2.458, 18.398], [2.182, 2.458, 18.398], [0.002, 3.879, 18.412], [0.002, 8.236, 18.412], [0.003, 1.769, 19.676], [0.003, 6.126, 19.674], [-2.178, 4.667, 19.687], [2.18, 4.667, 19.687], [0.005, 3.875, 20.94], [0.005, 8.233, 20.94], [-2.174, 2.458, 20.961], [2.184, 2.458, 20.961], [-2.174, 4.566, 22.227], [2.184, 4.566, 22.227], [0.003, 1.665, 22.213], [0.003, 6.023, 22.213], [-2.173, 2.452, 23.497], [2.185, 2.452, 23.497], [0.006, 3.872, 23.498], [0.006, 8.23, 23.498], [0.007, 1.766, 24.75], [0.007, 6.124, 24.75], [-2.173, 4.652, 24.793], [2.185, 4.652, 24.793]]}, "structure_relaxed_in_r2scan": {"lattice_angstrom": [[4.358, 4.358, 0.0], [-4.358, 4.358, 0.0], [0.003, -0.042, 41.94]], "species": ["Ni", "Ni", "Ni", "Ni", "Nb", "Nb", "Ni", "Ni", "Ni", "Ni", "Ni", "Ni", "Al", "Al", "Sb", "Sb", "Ni", "Ni", "Sb", "Sb", "Ga", "Ga", "Sb", "Sb", "Al", "Al", "Sb", "Sb", "Ga", "Ga", "Sb", "Sb", "Al", "Al", "Sb", "Sb", "Ga", "Ga", "Sb", "Sb", "Al", "Al", "Sb", "Sb", "Ga", "Sb", "Sb", "Al", "Ga", "Ni", "Ni", "Ni", "Ni", "Ni", "Ni", "Nb", "Nb", "Ni", "Ni", "Ni", "Ni", "Ni", "Ni", "Nb", "Nb", "Ni", "Ni", "Ni", "Ni", "Ni", "Ni", "Nb", "Nb", "Ni", "Ni", "Ni", "Ni", "Ni", "Ni", "Nb", "Nb", "Ni", "Ni", "Ni", "Ni", "Ni", "Ni", "Nb", "Nb"], "cartesian_positions_angstrom": [[-0.0, 8.268, -15.937], [-0.0, 3.909, -15.939], [-2.179, 2.483, -15.874], [2.178, 2.483, -15.874], [-0.0, 6.075, -14.734], [-0.0, 1.718, -14.732], [-2.179, 4.566, -14.58], [2.179, 4.566, -14.579], [-2.178, 2.363, -13.308], [2.18, 2.363, -13.308], [0.0, 3.972, -13.298], [0.0, 8.328, -13.3], [0.001, 6.301, -11.931], [0.001, 1.943, -11.93], [-2.179, 4.366, -11.846], [2.18, 4.366, -11.846], [2.18, 6.519, -10.653], [-2.179, 6.519, -10.653], [0.001, 2.211, -9.196], [0.001, 6.569, -9.197], [0.0, 0.037, -7.684], [0.0, 4.395, -7.684], [2.179, 4.358, -6.152], [-2.179, 4.358, -6.152], [2.179, 2.179, -4.608], [2.179, 6.537, -4.608], [0.0, 6.537, -3.064], [0.0, 2.179, -3.064], [0.0, 0.0, -1.532], [0.0, 4.358, -1.532], [2.179, 4.358, 0.0], [-2.179, 4.358, 0.0], [2.179, 2.179, 1.544], [2.179, 6.537, 1.544], [0.0, 6.537, 3.088], [0.0, 2.179, 3.088], [0.0, 0.0, 4.62], [0.0, 4.358, 4.62], [2.179, 4.358, 6.152], [-2.179, 4.358, 6.152], [2.164, 2.172, 7.708], [2.191, 6.53, 7.708], [-0.002, 2.553, 9.261], [-0.002, 6.266, 9.258], [-0.003, 0.04, 9.945], [-2.157, 4.44, 11.688], [2.152, 4.441, 11.689], [-0.003, 6.246, 12.12], [-0.002, 1.973, 12.143], [-2.178, 2.422, 13.219], [2.172, 2.421, 13.22], [-0.002, 8.376, 13.19], [-0.003, 4.028, 13.279], [-0.003, 6.186, 14.552], [-0.003, 1.814, 14.581], [-2.176, 4.645, 14.632], [2.172, 4.645, 14.632], [-0.003, 3.912, 15.833], [-0.002, 8.266, 15.811], [-2.182, 2.467, 15.851], [2.177, 2.467, 15.851], [-2.176, 4.559, 17.134], [2.171, 4.559, 17.134], [-0.002, 1.684, 17.098], [-0.002, 6.044, 17.1], [-2.183, 2.471, 18.384], [2.18, 2.471, 18.384], [-0.001, 3.885, 18.401], [-0.001, 8.244, 18.394], [-0.001, 1.788, 19.663], [-0.001, 6.15, 19.662], [-2.18, 4.684, 19.679], [2.179, 4.684, 19.679], [0.0, 3.881, 20.924], [0.0, 8.24, 20.923], [-2.18, 2.467, 20.954], [2.181, 2.467, 20.955], [-2.177, 4.56, 22.216], [2.179, 4.56, 22.216], [0.001, 1.664, 22.197], [0.001, 6.023, 22.196], [-2.177, 2.458, 23.483], [2.181, 2.458, 23.483], [0.002, 3.874, 23.49], [0.002, 8.233, 23.492], [0.002, 1.775, 24.736], [0.002, 6.134, 24.736], [-2.177, 4.66, 24.782], [2.182, 4.66, 24.782]]}}, {"contact_face": "(111)", "contact_strains_percent": [4.6, -0.8], "area_angstrom2": 76.0, "formula": "Al20Ga16Nb16Ni60Sb37", "electron_barrier_eV": 0.58, "hole_barrier_eV": 0.27, "interface_energy_J_per_m2": 0.74, "k_mesh": [4, 2, 1], "largest_force_eV_per_angstrom": 0.055, "relaxation_settled": true, "thickest_mixed_layer_angstrom": 1.3, "contact_atoms": 76, "contact_atoms_over_3.6_angstrom_from_the_semiconductors": 37, "structure_from_the_learned_potential": {"lattice_angstrom": [[4.358, 4.358, 0.0], [-8.716, 8.716, 0.0], [-1.887, 5.966, 38.631]], "species": ["Ni", "Ni", "Nb", "Nb", "Ni", "Ni", "Ni", "Ni", "Nb", "Nb", "Ni", "Ni", "Ni", "Ni", "Ni", "Ni", "Ni", "Ni", "Sb", "Ni", "Sb", "Ni", "Al", "Sb", "Al", "Sb", "Al", "Al", "Sb", "Sb", "Sb", "Sb", "Sb", "Ga", "Ga", "Ga", "Ga", "Sb", "Sb", "Sb", "Sb", "Al", "Al", "Al", "Al", "Sb", "Sb", "Sb", "Sb", "Ga", "Ga", "Ga", "Ga", "Sb", "Sb", "Sb", "Sb", "Al", "Al", "Al", "Al", "Sb", "Sb", "Sb", "Sb", "Ga", "Ga", "Ga", "Ga", "Sb", "Sb", "Sb", "Sb", "Al", "Al", "Al", "Al", "Sb", "Sb", "Sb", "Sb", "Ga", "Ga", "Ga", "Ga", "Sb", "Sb", "Ni", "Sb", "Ni", "Al", "Sb", "Al", "Al", "Ni", "Al", "Ni", "Ni", "Ni", "Ni", "Ni", "Ni", "Ni", "Nb", "Nb", "Ni", "Ni", "Ni", "Ni", "Nb", "Nb", "Ni", "Ni", "Ni", "Ni", "Ni", "Ni", "Ni", "Ni", "Nb", "Nb", "Ni", "Ni", "Ni", "Ni", "Nb", "Nb", "Ni", "Ni", "Ni", "Ni", "Ni", "Ni", "Ni", "Ni", "Nb", "Nb", "Ni", "Ni", "Ni", "Ni", "Nb", "Nb", "Ni", "Ni", "Ni", "Ni", "Ni", "Ni"], "cartesian_positions_angstrom": [[-4.738, 9.901, -15.992], [-2.57, 3.386, -15.935], [-7.092, 7.15, -15.566], [-0.568, 5.008, -15.528], [-4.448, 7.45, -15.393], [2.089, 5.291, -15.385], [-0.289, 2.522, -14.954], [-2.452, 9.048, -14.889], [2.389, 2.808, -14.76], [-4.192, 4.988, -14.67], [-2.172, 6.59, -14.356], [0.022, 0.014, -14.402], [-6.074, 9.036, -14.1], [0.47, 6.882, -13.975], [-4.128, 10.555, -13.64], [-1.812, 3.92, -13.553], [0.684, 4.253, -13.368], [-5.905, 6.414, -13.292], [-3.988, 8.027, -12.962], [0.92, 1.793, -12.954], [2.63, 5.705, -12.926], [-1.479, 8.314, -12.636], [-0.96, 5.821, -12.402], [-7.546, 8.095, -12.167], [-5.768, 10.756, -11.899], [-3.529, 4.171, -11.801], [-0.172, 3.248, -11.476], [-2.073, 10.052, -10.971], [-2.019, 7.211, -10.258], [-4.361, 10.722, -9.455], [-4.551, 6.492, -9.171], [0.69, 6.506, -9.22], [-0.625, 2.252, -9.067], [0.054, 8.635, -7.687], [-4.419, 8.717, -7.694], [-0.004, -0.112, -7.818], [0.005, 4.396, -7.651], [-2.179, 8.716, -6.152], [-6.537, 8.716, -6.152], [2.179, 4.358, -6.152], [-2.179, 4.358, -6.152], [-2.179, 6.537, -4.608], [-2.179, 10.896, -4.608], [2.179, 2.179, -4.608], [2.179, 6.537, -4.608], [0.0, 6.537, -3.064], [-4.358, 6.537, -3.064], [-4.358, 10.896, -3.064], [0.0, 2.179, -3.064], [0.0, 8.716, -1.532], [-4.358, 8.716, -1.532], [0.0, 0.0, -1.532], [0.0, 4.358, -1.532], [-2.179, 8.716, 0.0], [-6.537, 8.716, 0.0], [2.179, 4.358, 0.0], [-2.179, 4.358, 0.0], [-2.179, 6.537, 1.544], [-2.179, 10.896, 1.544], [2.179, 2.179, 1.544], [2.179, 6.537, 1.544], [0.0, 6.537, 3.088], [-4.358, 6.537, 3.088], [-4.358, 10.896, 3.088], [0.0, 2.179, 3.088], [0.0, 8.716, 4.62], [-4.358, 8.716, 4.62], [0.0, 0.0, 4.62], [0.0, 4.358, 4.62], [-2.179, 8.716, 6.152], [-6.537, 8.716, 6.152], [2.179, 4.358, 6.152], [-2.179, 4.358, 6.152], [-2.164, 6.518, 7.729], [-2.036, 10.922, 7.678], [2.185, 2.168, 7.679], [2.011, 6.533, 7.686], [-4.263, 11.042, 9.092], [-0.112, 2.202, 9.079], [-4.273, 6.555, 9.347], [-0.08, 6.614, 9.422], [-3.64, 8.919, 10.612], [-0.116, 4.296, 10.798], [-0.085, 0.195, 10.883], [-0.505, 8.82, 11.128], [2.218, 2.75, 11.548], [-6.632, 7.583, 12.156], [-2.299, 9.276, 12.607], [-2.252, 3.243, 12.573], [0.34, 3.532, 13.029], [-4.634, 9.796, 13.049], [-3.804, 7.001, 13.082], [2.382, 4.914, 13.364], [0.701, 0.96, 13.761], [-4.013, 4.617, 13.751], [-1.286, 7.36, 13.86], [2.504, 2.535, 14.081], [-1.321, 4.93, 14.23], [-3.542, 11.479, 14.292], [0.735, 6.367, 14.611], [-5.963, 8.608, 14.642], [-1.072, 2.351, 14.827], [-3.292, 8.84, 14.911], [-5.7, 6.074, 15.268], [0.862, 3.925, 15.47], [3.563, 4.277, 15.515], [-2.994, 6.378, 15.499], [1.153, 1.464, 16.066], [-1.022, 8.024, 16.057], [-2.732, 3.943, 16.088], [-4.905, 10.45, 16.146], [-0.71, 5.599, 16.545], [-7.248, 7.729, 16.593], [-4.666, 7.924, 16.764], [1.914, 5.809, 16.794], [-2.661, 9.519, 17.238], [-0.507, 2.973, 17.27], [-4.403, 5.419, 17.45], [2.172, 3.215, 17.531], [-2.417, 7.002, 17.926], [-0.217, 0.451, 17.966], [0.273, 7.324, 18.072], [-6.268, 9.48, 18.099], [-2.13, 4.518, 18.53], [-4.298, 11.052, 18.575], [0.525, 4.846, 18.715], [-6.008, 7.009, 18.726], [-1.841, 2.071, 19.166], [-4.02, 8.622, 19.138], [-1.394, 8.859, 19.374], [0.79, 2.319, 19.403], [-3.771, 6.026, 19.83], [2.77, 3.844, 19.874], [-1.144, 6.274, 20.063], [-7.674, 8.446, 20.111], [-3.512, 3.518, 20.499], [-5.682, 10.05, 20.529], [-0.849, 3.834, 20.661], [-3.031, 10.369, 20.682], [1.121, 5.386, 21.148], [-5.412, 7.582, 21.164], [-0.575, 1.348, 21.318], [-2.772, 7.892, 21.295], [1.42, 2.937, 21.778], [-5.125, 5.142, 21.743], [-2.507, 5.381, 21.939], [-4.693, 11.904, 21.992], [-0.507, 6.946, 22.412], [-7.028, 9.127, 22.471]]}, "structure_relaxed_in_r2scan": {"lattice_angstrom": [[4.358, 4.358, 0.0], [-8.716, 8.716, 0.0], [-1.85, 5.945, 38.612]], "species": ["Ni", "Ni", "Nb", "Nb", "Ni", "Ni", "Ni", "Ni", "Nb", "Nb", "Ni", "Ni", "Ni", "Ni", "Ni", "Ni", "Ni", "Ni", "Sb", "Ni", "Sb", "Ni", "Al", "Sb", "Al", "Sb", "Al", "Al", "Sb", "Sb", "Sb", "Sb", "Sb", "Ga", "Ga", "Ga", "Ga", "Sb", "Sb", "Sb", "Sb", "Al", "Al", "Al", "Al", "Sb", "Sb", "Sb", "Sb", "Ga", "Ga", "Ga", "Ga", "Sb", "Sb", "Sb", "Sb", "Al", "Al", "Al", "Al", "Sb", "Sb", "Sb", "Sb", "Ga", "Ga", "Ga", "Ga", "Sb", "Sb", "Sb", "Sb", "Al", "Al", "Al", "Al", "Sb", "Sb", "Sb", "Sb", "Ga", "Ga", "Ga", "Ga", "Sb", "Sb", "Ni", "Sb", "Ni", "Al", "Sb", "Al", "Al", "Ni", "Al", "Ni", "Ni", "Ni", "Ni", "Ni", "Ni", "Ni", "Nb", "Nb", "Ni", "Ni", "Ni", "Ni", "Nb", "Nb", "Ni", "Ni", "Ni", "Ni", "Ni", "Ni", "Ni", "Ni", "Nb", "Nb", "Ni", "Ni", "Ni", "Ni", "Nb", "Nb", "Ni", "Ni", "Ni", "Ni", "Ni", "Ni", "Ni", "Ni", "Nb", "Nb", "Ni", "Ni", "Ni", "Ni", "Nb", "Nb", "Ni", "Ni", "Ni", "Ni", "Ni", "Ni"], "cartesian_positions_angstrom": [[-4.741, 9.892, -15.986], [-2.569, 3.377, -15.93], [-7.108, 7.149, -15.561], [-0.584, 4.997, -15.524], [-4.458, 7.448, -15.398], [2.07, 5.288, -15.385], [-0.292, 2.507, -14.944], [-2.463, 9.045, -14.883], [2.368, 2.809, -14.742], [-4.209, 4.987, -14.674], [-2.183, 6.565, -14.353], [0.014, -0.001, -14.397], [-6.086, 9.051, -14.133], [0.474, 6.875, -14.005], [-4.113, 10.544, -13.617], [-1.799, 3.901, -13.533], [0.697, 4.249, -13.372], [-5.874, 6.401, -13.282], [-4.019, 8.065, -12.976], [0.927, 1.806, -12.895], [2.621, 5.72, -12.938], [-1.528, 8.326, -12.618], [-0.97, 5.838, -12.409], [-7.546, 8.107, -12.204], [-5.736, 10.734, -11.896], [-3.546, 4.2, -11.841], [-0.24, 3.267, -11.49], [-2.132, 10.079, -10.97], [-2.028, 7.225, -10.276], [-4.392, 10.708, -9.449], [-4.576, 6.493, -9.187], [0.702, 6.508, -9.209], [-0.628, 2.242, -9.062], [0.057, 8.646, -7.691], [-4.413, 8.7, -7.686], [-0.004, -0.125, -7.804], [0.007, 4.397, -7.644], [-2.179, 8.716, -6.152], [-6.537, 8.716, -6.152], [2.179, 4.358, -6.152], [-2.179, 4.358, -6.152], [-2.179, 6.537, -4.608], [-2.179, 10.896, -4.608], [2.179, 2.179, -4.608], [2.179, 6.537, -4.608], [0.0, 6.537, -3.064], [-4.358, 6.537, -3.064], [-4.358, 10.896, -3.064], [0.0, 2.179, -3.064], [0.0, 8.716, -1.532], [-4.358, 8.716, -1.532], [0.0, 0.0, -1.532], [0.0, 4.358, -1.532], [-2.179, 8.716, 0.0], [-6.537, 8.716, 0.0], [2.179, 4.358, 0.0], [-2.179, 4.358, 0.0], [-2.179, 6.537, 1.544], [-2.179, 10.896, 1.544], [2.179, 2.179, 1.544], [2.179, 6.537, 1.544], [0.0, 6.537, 3.088], [-4.358, 6.537, 3.088], [-4.358, 10.896, 3.088], [0.0, 2.179, 3.088], [0.0, 8.716, 4.62], [-4.358, 8.716, 4.62], [0.0, 0.0, 4.62], [0.0, 4.358, 4.62], [-2.179, 8.716, 6.152], [-6.537, 8.716, 6.152], [2.179, 4.358, 6.152], [-2.179, 4.358, 6.152], [-2.148, 6.515, 7.739], [-2.03, 10.925, 7.692], [2.175, 2.174, 7.68], [1.998, 6.527, 7.687], [-4.273, 11.068, 9.107], [-0.135, 2.196, 9.087], [-4.256, 6.56, 9.366], [-0.07, 6.62, 9.458], [-3.615, 8.93, 10.6], [-0.106, 4.278, 10.782], [-0.142, 0.229, 10.931], [-0.524, 8.829, 11.129], [2.189, 2.75, 11.554], [-6.615, 7.614, 12.16], [-2.312, 9.294, 12.606], [-2.263, 3.208, 12.58], [0.326, 3.51, 13.023], [-4.652, 9.811, 13.053], [-3.845, 7.026, 13.129], [2.362, 4.926, 13.343], [0.687, 0.969, 13.768], [-4.034, 4.638, 13.728], [-1.29, 7.363, 13.864], [2.494, 2.547, 14.079], [-1.334, 4.929, 14.221], [-3.546, 11.488, 14.278], [0.716, 6.363, 14.623], [-5.976, 8.612, 14.648], [-1.092, 2.375, 14.833], [-3.292, 8.87, 14.906], [-5.706, 6.081, 15.29], [0.855, 3.925, 15.457], [3.544, 4.291, 15.504], [-2.99, 6.402, 15.504], [1.165, 1.467, 16.071], [-1.006, 8.03, 16.062], [-2.724, 3.957, 16.076], [-4.897, 10.479, 16.148], [-0.723, 5.606, 16.545], [-7.26, 7.736, 16.591], [-4.652, 7.942, 16.774], [1.916, 5.811, 16.8], [-2.668, 9.525, 17.25], [-0.51, 2.978, 17.278], [-4.393, 5.417, 17.458], [2.183, 3.212, 17.534], [-2.41, 6.994, 17.931], [-0.223, 0.451, 17.96], [0.284, 7.326, 18.071], [-6.265, 9.48, 18.099], [-2.121, 4.517, 18.535], [-4.291, 11.049, 18.587], [0.54, 4.845, 18.697], [-5.99, 7.004, 18.709], [-1.827, 2.071, 19.161], [-4.008, 8.622, 19.136], [-1.372, 8.846, 19.37], [0.809, 2.304, 19.388], [-3.772, 6.03, 19.829], [2.771, 3.844, 19.867], [-1.133, 6.255, 20.057], [-7.666, 8.427, 20.096], [-3.503, 3.502, 20.498], [-5.674, 10.03, 20.526], [-0.838, 3.82, 20.644], [-3.015, 10.355, 20.671], [1.138, 5.361, 21.135], [-5.397, 7.555, 21.15], [-0.552, 1.339, 21.3], [-2.745, 7.878, 21.282], [1.435, 2.921, 21.759], [-5.111, 5.121, 21.732], [-2.474, 5.352, 21.915], [-4.667, 11.876, 21.967], [-0.499, 6.927, 22.388], [-7.018, 9.099, 22.44]]}}], "notes_on_the_results": {"notes": ["the search could add or remove atoms at the chemical potentials given, as if from a reservoir, and the interface energy includes what that gained; had the two crystals been their only source, with pure elements left over or the alloy's proportions shifted, the same cells would give 0.88 J/m², or less if those elements reacted in turn", "along (001) this ordered alloy is a stack of pure planes, and the search tried only three of each face's four endings, so which parent compound's layer meets the contact, and a surplus of up to a plane, may come from that limit or from only a slight preference"]}, "run_times": ["structure search with the learned potential PET-MAD, 2 runs (89 to 149 atoms): 831 to 1,142 s each on 16 vCPUs (AMD EPYC).", "r²SCAN relaxation in our DFT code, 2 runs (89 to 149 atoms): 74 to 543 s each on 16 vCPUs (AMD EPYC, Intel Xeon).", "r²SCAN single point in our DFT code (89 atoms): 274 s on 16 vCPUs (AMD EPYC).", "r²SCAN single point in our DFT code (149 atoms): 190 s on 16 vCPUs (AMD EPYC)."]}